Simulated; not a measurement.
{"formula": "Ag2GaAlO4", "space_group": "P-3m1", "property": "point defect", "of": {"defect": "Co on Ga's site"}, "method": {"name": "HSE06 supercell at one k-point, with the atoms held where r²SCAN left them after a search in PBEsol, and corrected for its size", "program": "VASP 6.6.1, with our DFT code for the band gap and the permittivities, and pydefect 0.10.1 for the correction", "known_error": "Twelve levels of V to Ni in five semiconductors, none an oxide or halide, lay 0.2 eV too near the valence band on average and up to 0.75."}, "notes": ["Charges from +2 to −2 were calculated, in a supercell of 96 atoms whose images lie 10.2 Å apart. There, at one mean-value k-point, away from Γ, VASP relaxed 20 defect structures with PBEsol, and then, with r²SCAN, the best at each charge that the defect held. A relaxation stops, often at its first step in the second functional, once it is predicted to gain under 4 meV more in the first or 8 meV in the second, and that gain is counted. One that runs out of steps may have up to 50 meV left. The size correction (after Kumagai and Oba) uses a static permittivity of 8.2 to 11.4 by axis.", "VASP then ran HSE06 on five of the defect's structures and on the perfect cell, with the atoms held. Those are the states that were stable in r²SCAN or might become so, with any other spin that lay lowest in PBEsol but that neither of the two could hold, and the hybrid hasn't tested any other charge. The valence-band top is the perfect cell's highest level, moved by r²SCAN's step from its k-point to the true top, and the gap of 2.4 eV is HSE06's by our DFT code.", "An electron that might trap itself beside it wasn't sought.", "The remaining notes are on the crystal's structure and ground state.", "r²SCAN puts Cu's and Ag's filled d levels too high, so such a compound's gap is typically 0.8 to 1.5 eV too narrow, and can close."], "caution": "Some of these results are doubtful; see the notes after them.", "values": {"stable_charges": null, "transition_levels": null}, "structure": {"cell": {"a": 2.931, "c": 12.349}, "sites": [["Ag", "2d", "1/3", "2/3", 0.253], ["Ga", "1a", 0, 0, 0], ["Al", "1b", 0, 0, 0.5], ["O", "2d", "1/3", "2/3", 0.0827], ["O", "2d", "1/3", "2/3", 0.4238]], "relaxed_in": "r²SCAN", "starting_structure": "a calculated one from the Open Quantum Materials Database"}, "ground_state": {"method": "r²SCAN", "program": "our DFT code", "energy_above_hull_meV_per_atom": 8, "magnetic_order": "none"}, "notes_on_the_results": {"notes": ["Its levels in HSE06 aren't settled, since not every run finished soundly.", "Counting from the valence-band top, the study from r²SCAN's energies, in the same gap, has (+1/0) at 0.21 eV. That study's energy at a charge of +1 isn't plain r²SCAN's, whose self-interaction tends to spread a carrier. The trapped hole's energy is taken from its orbital, as calculated in the same structure without that carrier. Not all of that study's levels are settled.", "These further numbers aren't settled. A state at a charge of +1 isn't counted, since some of the charge is in a band. If it is counted, then by HSE06's own states, at +1, 0 and −1, (+1/0) lies 0.03 eV inside the valence band, and (0/−1) lies 0.36 eV below the conduction-band bottom. The energy of so spread a hole depends on the cell. At its one k-point, the perfect crystal's highest filled level lies 0.04 eV below the valence-band top, and the hole gains up to 0.12 eV by exchange with itself."]}, "run_times": {"this_property": ["Our DFT code, r²SCAN single point (8 atoms, 128 k-points): 5 s on 4 vCPUs (AMD EPYC).", "Our DFT code, HSE06 single point with band energies (8 atoms, 225 k-points, bands at 3 k-points): 62 s on 16 vCPUs (AMD EPYC).", "Our DFT code, r²SCAN single point with band energies (8 atoms, 225 k-points, bands at 4 k-points): 7 s on 4 vCPUs (AMD EPYC).", "Our DFT code, r²SCAN DFPT Γ-point phonons, permittivity and Born charges with their ground state (8 atoms, 225 k-points, further k-points of its own for the field's response): 18 s on 16 vCPUs (AMD EPYC).", "pydefect, finite-size charge corrections, 29 runs: 2 to 4 s each on 4 vCPUs, summing to 77 s.", "Its runs, timed or not, include those on the perfect crystal, and the semilocal search for the defect's structures."]}}